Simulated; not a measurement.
{"formula": "Ra2UPuO6", "space_group": "Fm-3m", "property": "magnetic ground state among collinear orders", "method": {"name": "r²SCAN+U (U = 1 eV on uranium)", "program": "dft", "known_error": "On oxides and halides of Ce and uranium we have tested it on only two measured magnets, which are too few to give its error."}, "notes": ["The moments are spins alone, and a site's is that within a sphere whose radius is about 0.4 of its atom's shortest bond.", "The values with spin–orbit coupling rest on a further run, with no atom moved and the spins started along c. All the others leave it out. A small change in an actinide's spin doesn't show that the coupling matters little.", "Nearly all the compounds of Ra from which the hull is built are copies of like elements' compounds, so a missing competing phase is likelier than usual.", "A partly filled 5f shell has several states in r²SCAN, and a calculation can end in one that is up to 0.1 eV per atom above the lowest, with another gap and another ranking of the magnetic orders.", "The moments on uranium and plutonium are the spins alone, without the orbital moment, which opposes the spin and is usually as large or larger. The real moments on uranium and plutonium, and their order, may be quite different, or they may vanish. With five 5f electrons plutonium's real moment is about 1 μB at most, and with six it is zero, so a larger spin here doesn't mean a larger real moment.", "r²SCAN puts the filled 5f levels of plutonium too high and the empty ones too low, so the real gap may be much wider than r²SCAN's, as it was by 1.5 to 2 eV in our tests of three dioxides.", "The ground state's two gaps alone don't show whether spin–orbit coupling has inverted the bands.", "With spin–orbit coupling a gap in r²SCAN+U is usually too narrow, unless the bands are inverted, so it needn't be nearer the real one than the gap without."], "caution": "Some of these results are doubtful; see the notes after them.", "values": {"magnetic_order": "ferromagnetic", "kind_of_order_is_decided_in_this_method": false, "net_moment_μB_per_formula_unit": 6.0, "magnetisation_T": 0.39, "site_moments_μB": {"U": 0.99, "Pu": 4.26, "O": -0.04}, "with_spin_orbit": {"sizes_of_spin_moments_μB": {"U": 0.93, "Pu": 4.07}, "net_spin_moment_μB_per_formula_unit": 5.77}, "without_it_on_the_same_k_points": {"sizes_of_spin_moments_μB": {"U": 0.99, "Pu": 4.26}, "net_spin_moment_μB_per_formula_unit": 6.0}}, "structure": {"cell": {"a": 8.945}, "sites": [["Ra", "8c", 0.25, 0.25, 0.25], ["U", "4a", 0, 0, 0], ["Pu", "4b", 0.5, 0.5, 0.5], ["O", "24e", 0.2415, 0, 0]], "relaxed_in": "r²SCAN+U (U = 1 eV on uranium)", "starting_structure": "a guess, made by putting other elements into another crystal's structure, with its cell estimated from like compounds, by learned potentials and a fit to DFT's volumes"}, "ground_state": {"method": "r²SCAN+U", "program": "dft", "energy_above_hull_meV_per_atom": 0}, "notes_on_the_results": {"notes": ["By their coarse meshes of k-points, the list's energies can be several meV off.", "The magnetic order is undecided, since the lowest states are too close to rank with confidence. One of them has opposed spins and no net moment, and the values are for another. The pairs that O bridges at over 140° are Pu–O–U at 4.47 Å (180°).", "No state is clearly lower than this one, of those found from seven collinear starts. The list's distances and energies, per U or Pu atom, are from rougher runs with fewer k-points, on the structure relaxed from parallel spins. With the two compared states relaxed and with the full k-points, the best other state (spins opposed in 2/3 of the pairs at 4.47 Å) lies 0.1 meV per U or Pu atom lower. That is so slight that parallel spins are shown by convention. The gap depends on the order: in r²SCAN+U and on the same k-points, another state, with opposed spins and no net moment, has a gap that is 0.28 eV wider. The list leaves out further states, from +9.3 up.", "In its magnetic order, a distortion strains the crystal by up to 0.3% and shifts atoms by up to 0.01 Å, which is averaged out in the structure that is given. Before that averaging, Pu has 6 O (4 at 2.30 and 2 at 2.33 Å).", "The electrons with a U may settle in several states, and this is the lowest that a search found in this cell. A run that starts from free atoms' orbitals, with high parallel spins, ends instead in a metal. Before DFT's relaxation, which may have begun from a structure that a learned potential had relaxed, that lies 114 meV per atom above the lowest state that a search of the orbitals finds."]}}